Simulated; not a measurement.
{"formula": "La8As3NTe4", "space_group": "R-3m", "property": "Bader charges", "method": {"name": "r²SCAN+rVV10, with Bader's analysis of the density", "program": "our DFT code", "known_error": "In our tests on over 100 crystals, our DFT code's and VASP's mean charges of an element differed by 0.01 e in the median, and by about 0.3 e at most, in perchlorates, where our DFT code's match a calculation with all the electrons."}, "notes": ["A Bader charge is not an oxidation state: in a salt it's usually smaller, and in an alloy it also counts how the atoms share the space.", "Our own script averages the atoms' charges, and gives any maximum of the density on a bond between two like atoms of a non-metal or metalloid to those atoms.", "Electrons between the atoms, as in an electride, count as an atom's unless the density has a maximum there.", "The values leave out spin–orbit coupling."], "values": {"mean_charges_e": {"La": 1.57, "As": -1.8, "N": -1.89, "Te": -1.33}, "mean_basin_volumes_Å3": {"La": 23.6, "As": 34.4, "N": 21.1, "Te": 41.7}}, "structure": {"cell": {"a": 8.657, "c": 22.177}, "sites": [["La", "6c", 0, 0, 0.2414], ["La", "18h", 0.1552, 0.8448, 0.5697], ["As", "9d", 0.5, 0, 0.5], ["N", "3b", 0, 0, 0.5], ["Te", "3a", 0, 0, 0], ["Te", "9e", 0.5, 0, 0]], "relaxed_in": "r²SCAN+rVV10", "starting_structure": "a calculated one from the Alexandria database"}, "ground_state": {"method": "r²SCAN+rVV10", "program": "our DFT code", "energy_above_hull_meV_per_atom": 76, "magnetic_order": "none"}, "run_times": {"this_property": ["Our DFT code, r²SCAN+rVV10 single point with Bader charges (16 atoms, 448 k-points): 29 s on 16 vCPUs (AMD EPYC)."]}}